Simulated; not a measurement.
{"formula": "NaCu2F6", "space_group": "C2/m", "property": "effective masses", "method": {"name": "r²SCAN without spin–orbit coupling or phonons, as the bare bands' conductivity masses, averaged over each edge's carriers at 300 K", "program": "The DFT code and BoltzTraP2 26.3.1"}, "notes": ["A carrier's mass is the harmonic mean over directions.", "The distance to the next band is the least at one k-point, among the states within 0.1 eV of the edge.", "A density-of-states mass is that of one band with both spins which would hold as many carriers.", "The moments are held in their order, which a real crystal may have lost at 300 K. Another order, even of nearly the same energy, can halve or double a heavy mass.", "Values are capped at 50 mₑ. A heavier mass is only rough, and the interpolation's noise can make it far too light.", "Coordinates of k are in the reciprocal axes of the conventional cell.", "The remaining notes are on the crystal's structure and ground state.", "r²SCAN can choose the wrong magnetic order, or give one to a crystal that really has none."], "caution": "Some of these results are doubtful; see the notes after them.", "values": {"electron_mass_mₑ": 9.9, "electron_masses_by_direction_mₑ": {"along b": 7.0, "at 10° from [10−1]": 11, "at 13° from [101]": 15}, "electron_density_of_states_mass_mₑ": 9.5, "effective_density_of_conduction_states_at_300_K_per_cm3": 7.3e+20, "conduction_bottom_at": "zone-boundary point k = (0.5, 0.5, −0.5)", "distance_to_the_next_conduction_band_of_its_spin_eV": 0.27, "distance_to_the_conduction_bottom_of_the_other_spin_eV": 4.86, "hole_mass_mₑ": 17, "hole_masses_by_direction_mₑ": {"at 17° from [10−1]": 10, "along b": 13, "at 14° from [101]": "over 50"}, "hole_density_of_states_mass_mₑ": 14, "effective_density_of_valence_states_at_300_K_per_cm3": 1.3e+21, "valence_top_at": "zone-boundary point k = (0, 0, 0.5)", "distance_to_the_next_valence_band_of_its_spin_eV": 1.68, "distance_to_the_valence_top_of_the_other_spin_eV": 1.28}, "structure": {"cell": {"a": 5.039, "b": 9.109, "c": 4.82, "beta": 90.7}, "sites": [["Na", "2a", 0, 0, 0], ["Cu", "4h", 0, 0.3324, 0.5], ["F", "4i", 0.3591, 0, 0.7092], ["F", "8j", 0.188, 0.1804, 0.2806]], "relaxed_in": "r²SCAN", "starting_structure": "a calculated one from the Alexandria database"}, "ground_state": {"method": "r²SCAN", "program": "dft", "energy_above_hull_meV_per_atom": 0, "magnetic_order": "ferromagnetic", "kind_of_order_is_decided_in_this_method": false}, "notes_on_the_results": {"notes": ["Holes, whose edge lies at the zone-boundary point k = (0, 0, 0.5): 10.0 mₑ at 17° from [10−1], 13.1 along b and 210 at 14° from [101], with a harmonic mean of 16.6. Their density-of-states mass, that of one band with both spins which would hold as many carriers as all their valleys do, is 13.6 mₑ. At the edge's own wavevector, the next band of its spin lies 1.95 eV lower. Among the states within 0.1 eV of the edge, that vertical distance falls to about 1.68 eV. The other spin's edge lies about 1.28 eV lower.", "HSE06 puts the conduction bottom at zone-boundary point k = (0, 1, 0.5), so the electrons' masses may differ from these.", "The gap of these bands, 0.21 eV, is well under HSE06's, 0.90, but HSE06 can overstate the gaps of such compounds, so either may be the nearer.", "The real crystal may be a metal, without these band edges.", "The remaining notes are on the crystal's structure and ground state.", "The magnetic order is undecided, since the lowest states are too close to rank with confidence.", "The gap depends on the order: in r²SCAN and on the same k-points, another state, with opposed spins and no net moment, has a gap that is 0.08 eV wider.", "Without a U, the gap in r²SCAN of a compound with moments on an open d shell can be several times too narrow."], "on_the_method": {"known_error": "We have no test on magnets or on bands as narrow as its electrons' and holes', whose masses depend strongly on the functional, and whose real carriers often hop as small polarons."}}, "run_times": {"this_property": ["r²SCAN single point with band energies, 4 runs (9 atoms, 320 k-points, spin-polarised): from 19 s (bands at 150 k-points) to 48 s (bands at 320 k-points) on 16 vCPUs (Intel Xeon), summing to 2.4 min.", "BoltzTraP2, band interpolation and Boltzmann transport (9 atoms, 3 bands, 410 irreducible k-points): 8 s on 4 vCPUs (Intel Xeon).", "Together these used 38 vCPU-minutes."]}}